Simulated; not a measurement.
{"material": "amorphous Co₇₉Ta₁₁Fe₁₀", "nominal_atomic_percent": {"Co": 79.0, "Fe": 10.0, "Ta": 11.0}, "how_its_cells_were_made": "The learned potential PET-OMat-S 1.0 cooled 4 melts of about 100 atoms (starting temperature 1700 to 2100 K) at 14 to 150 K/ps, with its pressure corrected to DFT's, to 45% of their starting temperature, and then to 300 K in a few ps. VASP, in r²SCAN at one k-point, with collinear spin from a ferromagnetic start, then relaxed each glass's atoms and volume at 0 K. So fast a quench leaves more disorder than a real glass has, and the composition may really crystallise or unmix.", "cell": "Number 2 of 4. One cell's values scatter about the glass's.", "atoms_in_the_cell": {"Co": 79, "Fe": 10, "Ta": 11}, "structure": {"method": "A learned potential's quench, relaxed in r²SCAN by VASP.", "cubic_cell_side_angstrom": 10.544, "positions_angstrom": {"Co": [[7.88, 6.34, 1.17], [9.43, 2.9, 5.43], [9.42, 4.16, 7.49], [1.15, 5.92, 2.1], [2.67, 3.13, 4.15], [1.23, 5.52, 6.83], [7.26, 6.24, 3.79], [10.28, 0.07, 0.27], [0.5, 4.73, 9.18], [3.75, 6.52, 7.17], [7.18, 3.43, 8.57], [3.47, 5.0, 5.52], [2.07, 9.87, 10.02], [7.58, 5.7, 7.84], [7.22, 10.31, 6.52], [2.8, 4.55, 8.44], [1.64, 0.53, 1.58], [8.12, 7.74, 9.31], [4.48, 2.89, 2.54], [0.59, 9.66, 5.12], [2.69, 7.42, 2.93], [6.22, 4.96, 10.05], [4.26, 6.63, 1.37], [9.24, 0.53, 5.09], [6.2, 6.3, 5.95], [1.36, 9.52, 7.44], [6.0, 2.41, 6.85], [0.22, 0.66, 8.66], [8.7, 1.65, 7.31], [9.53, 9.87, 7.11], [0.34, 7.64, 3.79], [10.41, 2.01, 1.51], [3.38, 0.92, 3.19], [10.42, 8.77, 9.26], [8.07, 4.02, 3.85], [1.93, 9.58, 3.35], [0.93, 1.43, 3.89], [7.78, 8.0, 6.96], [8.58, 8.98, 0.85], [7.29, 1.86, 5.09], [4.22, 8.41, 9.91], [4.86, 0.5, 7.21], [9.45, 5.62, 2.76], [0.02, 4.2, 0.88], [8.77, 7.89, 2.86], [8.27, 3.65, 1.44], [2.15, 5.19, 0.21], [4.12, 6.03, 9.64], [4.51, 2.56, 8.97], [0.76, 2.86, 7.86], [8.62, 4.96, 9.85], [2.06, 3.1, 1.91], [4.07, 3.97, 0.42], [1.41, 5.6, 4.36], [6.73, 8.41, 4.68], [5.51, 0.36, 2.17], [3.7, 1.44, 0.82], [10.01, 10.2, 2.85], [4.45, 0.22, 9.6], [3.4, 5.02, 2.89], [5.61, 4.23, 4.56], [0.66, 1.16, 6.32], [0.67, 8.71, 1.5], [2.3, 7.55, 0.47], [8.98, 8.71, 4.99], [6.39, 9.89, 0.21], [4.77, 6.66, 4.05], [0.12, 3.72, 3.34], [4.66, 2.15, 4.89], [3.58, 9.1, 7.86], [2.6, 0.86, 8.15], [9.0, 1.91, 3.26], [9.77, 6.44, 8.19], [6.69, 1.12, 8.76], [7.39, 4.13, 6.14], [6.12, 9.33, 8.44], [5.03, 8.56, 6.19], [0.97, 3.59, 5.58], [8.15, 0.91, 1.17]], "Fe": [[8.41, 10.19, 9.18], [6.68, 2.24, 2.94], [0.02, 7.77, 6.57], [3.61, 9.48, 1.39], [5.21, 4.59, 7.57], [5.68, 0.13, 4.7], [4.25, 9.02, 3.81], [5.72, 7.09, 8.18], [6.19, 7.37, 10.48], [7.66, 10.25, 3.26]], "Ta": [[6.02, 4.89, 2.1], [1.82, 7.18, 8.64], [9.35, 5.8, 5.43], [2.44, 7.76, 5.51], [9.24, 2.46, 9.76], [6.18, 2.29, 0.38], [10.17, 6.73, 0.24], [6.16, 8.12, 2.27], [2.98, 0.1, 5.59], [3.16, 2.77, 6.78], [1.9, 2.49, 9.99]]}}, "density": {"method": "The volume that VASP's r²SCAN gave after the learned potential's quench.", "known_error": "Against 31 measured amorphous metals it was 3% high on average, and its root-mean-square error in a change was 9%.", "g_per_cm3": 10.2}}